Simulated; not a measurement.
{"material": "Cu on Ga₂AsSb(110)", "family": "semiconductors under one contact", "design": {"semiconductor": "Ga2AsSb", "face": "(110)", "contact": "Cu"}, "name": "Cu on Ga₂AsSb(110)", "semiconductor": "Ga2AsSb", "semiconductor_face": "(110)", "contact": "Cu", "contact_structure": "fcc", "contact_space_group": "Fm-3m", "spin": "none, so any magnetic order is left out", "terminating_element": null, "segregated_element": null, "method": "Periodic cells of alternating semiconductor and contact, each with two interfaces and its own orientation of the contact, which takes the strain. The learned potential PET-MAD chose each cell's endings and arrangement. Our DFT code then relaxed all but the semiconductor's middle in r²SCAN (PAW, 480 eV). A barrier joins r²SCAN's Fermi level to the bulk's HSE06 band edges through the electrostatic potential in that middle, with spin–orbit coupling in the valence edge. It and the interface energy are means of the cell's two interfaces. The interface energy is against the bulk semiconductor and the strained contact, whose strain energy is the learned potential's, at the chemical potentials given, which are in the middle of any range that is left free, and against the pure element for any added atoms. That with no reservoir has each cell at the potentials that favour it least, of those that the two crystals allow with the difference between the two mixed elements held as given. A relaxation has settled once its forces are under 0.12 eV/Å and the next step promises under 0.03 eV, or once they are under 0.35 eV/Å and two steps have gained under 0.03 eV.", "check_against_measurements": {"summary": "The calculated electron barriers were compared with 84 published values, for cleanly laid metals and a few silicides on 16 semiconductors, and their difference between two semiconductors under one contact was 0.42 eV off (root mean square), or 0.38 eV without two partly finished cases. Diamond, SiC, GaN and ZnO were then set aside, as their barriers had been 0.6 to 1.2 eV off in separate checks of changing the contact, and on the other eleven it was 0.30 eV off, against 0.58 eV for predicting none, with barriers that were 0.16 eV too low on average, and nearly 0.4 eV on ZnS, ZnTe and CdTe. The difference between two contacts on one III–V crystal was worse than predicting none, and so was that between two nitrides or other such compounds on Si or Ge. On Ge, counting a later comparison, six of the seven contacts that were calculated under 0.35 eV measure 0.49 to 0.60. The ordered alloys, InAs, GaSb, AlSb, AlP, BP, BAs, BeTe, CdSe, the polar faces of CdS, compound contacts on any of these but Si and Ge, hole barriers, interface energies and the effect of changing the face are unchecked.", "properties": {"electron barrier": {"bar": "missed, with an error in a change of 0.42 eV, against a bar of 0.40 and 1.50 for predicting no change, once two partly finished cases are counted", "least_change_taken_as_resolved": "0.45 eV"}}, "failed": {"a barrier's change between two contacts on one III–V crystal": "an error in a change of 0.22 eV, against a bar of 0.40 and 0.17 for predicting no change", "a barrier's change between two nitrides or other such compounds on Si or Ge": "an error in a change of 0.36 eV, against a bar of 0.40 and 0.26 for predicting no change"}}, "notes": ["arsenic's chemical potential is against its layers as r²SCAN relaxed them, which lie much further apart than in grey arsenic", "every interface is clean and at 0 K; the search lets the outer 3 to 4 Å of each crystal mix, which for a reactive metal can take up most or all of the contact, as that may be only 11 Å thick", "the search is short and can miss the lowest arrangement, and the barriers have no image lowering or band bending", "the k-mesh is shifted to leave out the zone's centre, so states at a band's very edge aren't sampled; a negative barrier means that the Fermi level lies in the band, and its size is rough", "VASP supplied the band edges' small steps from the k-mesh to the true extrema, and the spin–orbit shift", "the two mixed elements' chemical potentials differ as the energies of formation of GaAs and GaSb do, or as nearly as the contact allows", "Ga₂AsSb is an ordered crystal, which stands for the alloy with equal parts", "a parent compound's calculated gap is 0.2 to 0.4 eV too narrow, so this crystal's is probably narrower than the real alloy's"], "caution": "Some of these results are doubtful; see the notes after them.", "electron_barrier_eV": 0.13, "hole_barrier_eV": 0.28, "hse06_band_gap_eV": 0.41, "interface_energy_J_per_m2": 0.96, "interface_energy_with_no_reservoir_J_per_m2": 0.99, "values_are": "means over the cells", "cells_without_a_result": 0, "barrier_standard_error_eV": 0.07, "barrier_standard_error_is": "from the 0.14 eV by which such a contact's cells usually scatter", "chemical_potentials_against_the_elements_eV": {"Ga": -0.2, "As": -0.63, "Sb": -0.2, "Cu": 0.0}, "cells": [{"contact_face": "(110)", "contact_strains_percent": [-0.4, -0.4], "area_angstrom2": 98.6, "formula": "As24Cu105Ga53Sb28", "electron_barrier_eV": 0.24, "hole_barrier_eV": 0.17, "interface_energy_J_per_m2": 0.92, "k_mesh": [4, 2, 1], "largest_force_eV_per_angstrom": 0.019, "relaxation_settled": true, "thickest_mixed_layer_angstrom": 2.8, "contact_atoms": 105, "contact_atoms_over_3.6_angstrom_from_the_semiconductors": 51, "structure_from_the_learned_potential": {"lattice_angstrom": [[8.351, 0.0, 0.0], [0.0, 11.811, 0.0], [-0.98, 0.611, 39.259]], "species": ["Cu", "Cu", "Cu", "Cu", "Cu", "Cu", "Cu", "Cu", "Cu", "Cu", "Cu", "Cu", "Ga", "Cu", "Cu", "Cu", "Cu", "Cu", "Cu", "Cu", "Cu", "Cu", "Ga", "Cu", "Cu", "Cu", "Ga", "Cu", "Ga", "Cu", "Cu", "Sb", "Sb", "Ga", "Cu", "Cu", "Cu", "Sb", "Sb", "As", "As", "As", "Ga", "Ga", "As", "Ga", "Ga", "Ga", "Ga", "Ga", "Ga", "Sb", "Sb", "Sb", "Sb", "As", "Ga", "As", "Ga", "As", "Ga", "As", "Ga", "Ga", "Sb", "Ga", "Sb", "Ga", "Sb", "Ga", "Sb", "As", "Ga", "As", "Ga", "As", "Ga", "As", "Ga", "Ga", "Sb", "Ga", "Sb", "Ga", "Sb", "Ga", "Sb", "As", "Ga", "As", "Ga", "As", "Ga", "As", "Ga", "Ga", "Sb", "Ga", "Sb", "Ga", "Sb", "Ga", "Sb", "As", "As", "As", "As", "Ga", "Ga", "Ga", "Ga", "Ga", "Ga", "Sb", "Ga", "Ga", "Sb", "Sb", "Sb", "Ga", "As", "As", "As", "Ga", "Ga", "As", "Ga", "Ga", "Sb", "Sb", "Cu", "Ga", "Ga", "Sb", "Sb", "Cu", "Cu", "Cu", "Cu", "Cu", "Cu", "Cu", "Ga", "Cu", "Cu", "Cu", "Cu", "Cu", "Cu", "Cu", "Cu", "Cu", "Cu", "Cu", "Cu", "Cu", "Cu", "Cu", "Cu", "Cu", "Cu", "Cu", "Cu", "Cu", "Cu", "Cu", "Cu", "Cu", "Cu", "Cu", "Cu", "Cu", "Cu", "Cu", "Cu", "Cu", "Cu", "Cu", "Cu", "Cu", "Cu", "Cu", "Cu", "Cu", "Cu", "Cu", "Cu", "Cu", "Cu", "Cu", "Cu", "Cu", "Cu", "Cu", "Cu", "Cu", "Cu", "Cu", "Cu", "Cu", "Cu", "Cu", "Cu", "Cu", "Cu", "Cu", "Cu", "Cu", "Cu", "Cu"], "cartesian_positions_angstrom": [[5.58, 7.542, -15.41], [4.035, 4.302, -15.404], [7.866, 6.479, -15.399], [7.06, 10.749, -15.411], [1.773, 5.369, -15.393], [1.009, 9.701, -15.387], [2.485, 1.056, -15.372], [6.296, 3.269, -15.386], [3.316, 8.618, -15.388], [0.213, 2.17, -15.371], [4.759, 11.794, -15.364], [3.712, 6.469, -14.151], [6.646, 1.077, -14.172], [1.444, 7.582, -14.136], [7.44, 8.631, -14.132], [8.24, 4.343, -14.114], [0.606, 11.842, -14.063], [4.344, 2.124, -14.069], [2.903, 10.739, -14.05], [5.197, 9.691, -14.072], [2.098, 3.168, -14.025], [5.992, 5.461, -14.018], [4.086, 4.267, -12.902], [1.863, 5.372, -12.874], [6.307, 3.26, -12.867], [7.948, 6.555, -12.871], [0.923, 9.71, -12.802], [6.982, 10.724, -12.775], [3.476, 8.616, -12.771], [0.18, 2.145, -12.75], [4.705, 11.867, -12.75], [6.045, 7.989, -11.902], [2.564, 1.631, -11.812], [8.135, 4.469, -11.678], [3.99, 6.227, -11.511], [2.852, 10.796, -11.488], [0.468, 11.753, -11.394], [6.509, 1.19, -11.24], [1.569, 7.346, -11.227], [4.239, 4.659, -9.544], [4.102, 10.416, -9.44], [0.032, 10.489, -9.378], [6.253, 9.141, -9.474], [2.312, 3.064, -9.484], [0.058, 4.245, -9.28], [6.188, 3.1, -9.296], [2.033, 9.074, -9.14], [4.24, 5.783, -7.327], [4.113, 11.681, -7.309], [8.331, 5.822, -7.306], [8.348, 11.759, -7.279], [6.273, 7.445, -7.406], [2.1, 1.518, -7.348], [6.2, 1.446, -7.265], [2.117, 7.307, -7.243], [0.0, 10.334, -5.22], [6.264, 8.96, -5.22], [0.0, 4.429, -5.22], [6.264, 3.055, -5.22], [4.176, 10.334, -5.22], [2.088, 8.96, -5.22], [4.176, 4.429, -5.22], [2.088, 3.055, -5.22], [0.0, 11.708, -3.132], [6.264, 7.381, -3.132], [0.0, 5.803, -3.132], [6.264, 1.476, -3.132], [4.176, 11.708, -3.132], [2.088, 7.381, -3.132], [4.176, 5.803, -3.132], [2.088, 1.476, -3.132], [0.0, 10.334, -1.044], [6.264, 8.96, -1.044], [0.0, 4.429, -1.044], [6.264, 3.055, -1.044], [4.176, 10.334, -1.044], [2.088, 8.96, -1.044], [4.176, 4.429, -1.044], [2.088, 3.055, -1.044], [0.0, 11.708, 1.044], [6.264, 7.381, 1.044], [0.0, 5.803, 1.044], [6.264, 1.476, 1.044], [4.176, 11.708, 1.044], [2.088, 7.381, 1.044], [4.176, 5.803, 1.044], [2.088, 1.476, 1.044], [0.0, 10.334, 3.132], [6.264, 8.96, 3.132], [0.0, 4.429, 3.132], [6.264, 3.055, 3.132], [4.176, 10.334, 3.132], [2.088, 8.96, 3.132], [4.176, 4.429, 3.132], [2.088, 3.055, 3.132], [0.0, 11.708, 5.22], [6.264, 7.381, 5.22], [0.0, 5.803, 5.22], [6.264, 1.476, 5.22], [4.176, 11.708, 5.22], [2.088, 7.381, 5.22], [4.176, 5.803, 5.22], [2.088, 1.476, 5.22], [8.356, 4.44, 7.289], [4.178, 4.404, 7.296], [4.186, 10.342, 7.301], [8.326, 10.318, 7.305], [2.084, 3.057, 7.288], [6.241, 8.954, 7.298], [2.091, 8.97, 7.321], [6.281, 3.03, 7.351], [8.334, 5.881, 9.318], [4.108, 5.784, 9.361], [2.102, 1.358, 9.285], [8.32, 11.695, 9.393], [4.255, 11.689, 9.406], [6.188, 7.367, 9.378], [2.101, 7.431, 9.448], [6.283, 1.531, 9.534], [1.968, 3.04, 11.216], [8.343, 4.506, 11.346], [0.074, 10.173, 11.403], [4.032, 4.394, 11.438], [6.223, 8.994, 11.436], [2.335, 9.037, 11.542], [4.281, 10.591, 11.626], [6.216, 3.166, 11.661], [0.57, 5.741, 13.467], [1.684, 1.617, 13.482], [6.542, 7.19, 13.497], [4.029, 0.351, 13.583], [3.147, 4.942, 13.718], [8.241, 10.479, 13.81], [2.68, 7.727, 13.884], [6.012, 2.143, 14.16], [0.329, 8.102, 14.911], [1.206, 3.836, 14.959], [3.537, 2.74, 14.962], [1.985, 11.344, 14.994], [8.057, 0.76, 15.004], [7.187, 4.894, 15.017], [4.859, 6.021, 15.043], [4.235, 10.251, 15.028], [6.469, 9.254, 15.053], [6.149, 11.436, 16.168], [2.256, 9.14, 16.164], [5.331, 3.834, 16.228], [3.872, 0.646, 16.241], [0.756, 5.955, 16.252], [0.046, 10.324, 16.252], [4.529, 8.129, 16.263], [7.62, 2.815, 16.276], [3.076, 4.879, 16.294], [6.809, 7.067, 16.291], [1.587, 1.743, 16.304], [0.376, 8.129, 17.5], [2.656, 7.034, 17.513], [1.938, 11.353, 17.513], [1.164, 3.857, 17.547], [5.731, 1.709, 17.527], [4.202, 10.294, 17.531], [4.941, 5.975, 17.551], [8.02, 0.649, 17.539], [6.474, 9.242, 17.54], [7.214, 4.923, 17.552], [3.458, 2.769, 17.563], [6.843, 7.074, 18.804], [0.029, 10.29, 18.788], [6.103, 11.38, 18.76], [7.622, 2.781, 18.804], [0.772, 6.002, 18.798], [2.296, 9.202, 18.745], [1.55, 1.7, 18.812], [3.051, 4.918, 18.821], [4.568, 8.134, 18.778], [3.824, 0.625, 18.783], [5.335, 3.845, 18.806], [0.403, 8.147, 20.059], [1.922, 11.358, 20.052], [7.993, 0.626, 20.071], [1.158, 3.849, 20.088], [2.675, 7.073, 20.066], [4.199, 10.286, 20.054], [3.438, 2.77, 20.094], [4.953, 5.995, 20.087], [6.474, 9.225, 20.055], [5.715, 1.703, 20.055], [7.232, 4.927, 20.071], [2.304, 9.224, 21.314], [3.807, 0.613, 21.328], [1.532, 1.696, 21.337], [3.055, 4.92, 21.345], [4.582, 8.146, 21.313], [6.096, 11.364, 21.312], [5.327, 3.857, 21.346], [6.86, 7.074, 21.334], [0.025, 10.292, 21.329], [7.609, 2.778, 21.336], [0.782, 5.995, 21.339], [4.203, 10.286, 22.597], [5.692, 1.7, 22.555], [3.415, 2.755, 22.631], [4.96, 6.016, 22.64], [6.49, 9.223, 22.59], [7.984, 0.631, 22.613], [7.231, 4.925, 22.602], [0.424, 8.152, 22.599], [1.912, 11.359, 22.609], [1.149, 3.831, 22.644], [2.687, 7.076, 22.595]]}, "structure_relaxed_in_r2scan": {"lattice_angstrom": [[8.351, 0.0, 0.0], [0.0, 11.811, 0.0], [-0.971, 0.58, 39.284]], "species": ["Cu", "Cu", "Cu", "Cu", "Cu", "Cu", "Cu", "Cu", "Cu", "Cu", "Cu", "Cu", "Ga", "Cu", "Cu", "Cu", "Cu", "Cu", "Cu", "Cu", "Cu", "Cu", "Ga", "Cu", "Cu", "Cu", "Ga", "Cu", "Ga", "Cu", "Cu", "Sb", "Sb", "Ga", "Cu", "Cu", "Cu", "Sb", "Sb", "As", "As", "As", "Ga", "Ga", "As", "Ga", "Ga", "Ga", "Ga", "Ga", "Ga", "Sb", "Sb", "Sb", "Sb", "As", "Ga", "As", "Ga", "As", "Ga", "As", "Ga", "Ga", "Sb", "Ga", "Sb", "Ga", "Sb", "Ga", "Sb", "As", "Ga", "As", "Ga", "As", "Ga", "As", "Ga", "Ga", "Sb", "Ga", "Sb", "Ga", "Sb", "Ga", "Sb", "As", "Ga", "As", "Ga", "As", "Ga", "As", "Ga", "Ga", "Sb", "Ga", "Sb", "Ga", "Sb", "Ga", "Sb", "As", "As", "As", "As", "Ga", "Ga", "Ga", "Ga", "Ga", "Ga", "Sb", "Ga", "Ga", "Sb", "Sb", "Sb", "Ga", "As", "As", "As", "Ga", "Ga", "As", "Ga", "Ga", "Sb", "Sb", "Cu", "Ga", "Ga", "Sb", "Sb", "Cu", "Cu", "Cu", "Cu", "Cu", "Cu", "Cu", "Ga", "Cu", "Cu", "Cu", "Cu", "Cu", "Cu", "Cu", "Cu", "Cu", "Cu", "Cu", "Cu", "Cu", "Cu", "Cu", "Cu", "Cu", "Cu", "Cu", "Cu", "Cu", "Cu", "Cu", "Cu", "Cu", "Cu", "Cu", "Cu", "Cu", "Cu", "Cu", "Cu", "Cu", "Cu", "Cu", "Cu", "Cu", "Cu", "Cu", "Cu", "Cu", "Cu", "Cu", "Cu", "Cu", "Cu", "Cu", "Cu", "Cu", "Cu", "Cu", "Cu", "Cu", "Cu", "Cu", "Cu", "Cu", "Cu", "Cu", "Cu", "Cu", "Cu", "Cu", "Cu", "Cu", "Cu", "Cu"], "cartesian_positions_angstrom": [[5.596, 7.546, -15.43], [4.048, 4.327, -15.408], [7.882, 6.487, -15.419], [7.053, 10.759, -15.442], [1.787, 5.388, -15.415], [1.014, 9.707, -15.421], [2.492, 1.06, -15.38], [6.319, 3.285, -15.431], [3.33, 8.609, -15.42], [0.239, 2.181, -15.388], [4.767, 11.808, -15.396], [3.725, 6.489, -14.16], [6.674, 1.086, -14.2], [1.447, 7.592, -14.165], [7.452, 8.64, -14.145], [8.276, 4.35, -14.136], [0.617, 11.824, -14.086], [4.36, 2.149, -14.094], [2.922, 10.745, -14.091], [5.199, 9.681, -14.088], [2.119, 3.173, -14.021], [6.013, 5.474, -14.061], [4.137, 4.287, -12.876], [1.883, 5.388, -12.892], [6.34, 3.254, -12.92], [7.965, 6.557, -12.886], [0.945, 9.704, -12.783], [6.999, 10.73, -12.818], [3.46, 8.606, -12.772], [0.2, 2.121, -12.768], [4.74, 11.895, -12.788], [6.039, 7.948, -11.904], [2.561, 1.599, -11.818], [8.127, 4.466, -11.692], [3.945, 6.264, -11.478], [2.906, 10.804, -11.538], [0.481, 11.734, -11.383], [6.534, 1.201, -11.253], [1.519, 7.339, -11.206], [4.233, 4.677, -9.538], [4.092, 10.4, -9.447], [0.046, 10.48, -9.363], [6.261, 9.142, -9.492], [2.322, 3.06, -9.508], [0.042, 4.216, -9.287], [6.16, 3.092, -9.308], [2.054, 9.073, -9.091], [4.251, 5.794, -7.314], [4.108, 11.668, -7.309], [8.32, 5.806, -7.315], [8.347, 11.771, -7.274], [6.281, 7.456, -7.418], [2.107, 1.521, -7.358], [6.187, 1.445, -7.272], [2.11, 7.287, -7.23], [0.0, 10.334, -5.22], [6.264, 8.96, -5.22], [0.0, 4.429, -5.22], [6.264, 3.055, -5.22], [4.176, 10.334, -5.22], [2.088, 8.96, -5.22], [4.176, 4.429, -5.22], [2.088, 3.055, -5.22], [0.0, 11.708, -3.132], [6.264, 7.381, -3.132], [0.0, 5.803, -3.132], [6.264, 1.476, -3.132], [4.176, 11.708, -3.132], [2.088, 7.381, -3.132], [4.176, 5.803, -3.132], [2.088, 1.476, -3.132], [0.0, 10.334, -1.044], [6.264, 8.96, -1.044], [0.0, 4.429, -1.044], [6.264, 3.055, -1.044], [4.176, 10.334, -1.044], [2.088, 8.96, -1.044], [4.176, 4.429, -1.044], [2.088, 3.055, -1.044], [0.0, 11.708, 1.044], [6.264, 7.381, 1.044], [0.0, 5.803, 1.044], [6.264, 1.476, 1.044], [4.176, 11.708, 1.044], [2.088, 7.381, 1.044], [4.176, 5.803, 1.044], [2.088, 1.476, 1.044], [0.0, 10.334, 3.132], [6.264, 8.96, 3.132], [0.0, 4.429, 3.132], [6.264, 3.055, 3.132], [4.176, 10.334, 3.132], [2.088, 8.96, 3.132], [4.176, 4.429, 3.132], [2.088, 3.055, 3.132], [0.0, 11.708, 5.22], [6.264, 7.381, 5.22], [0.0, 5.803, 5.22], [6.264, 1.476, 5.22], [4.176, 11.708, 5.22], [2.088, 7.381, 5.22], [4.176, 5.803, 5.22], [2.088, 1.476, 5.22], [8.355, 4.45, 7.293], [4.18, 4.4, 7.293], [4.185, 10.35, 7.304], [8.32, 10.319, 7.307], [2.079, 3.062, 7.286], [6.234, 8.954, 7.298], [2.09, 8.973, 7.329], [6.286, 3.033, 7.357], [8.333, 5.892, 9.323], [4.109, 5.775, 9.354], [2.094, 1.355, 9.276], [8.304, 11.695, 9.389], [4.262, 11.708, 9.402], [6.178, 7.372, 9.384], [2.106, 7.434, 9.459], [6.288, 1.556, 9.554], [1.978, 3.03, 11.208], [8.366, 4.522, 11.359], [0.041, 10.175, 11.399], [4.041, 4.373, 11.427], [6.185, 9.002, 11.441], [2.312, 9.05, 11.553], [4.256, 10.612, 11.631], [6.238, 3.165, 11.714], [0.596, 5.756, 13.496], [1.66, 1.618, 13.487], [6.536, 7.173, 13.487], [3.972, 0.351, 13.58], [3.196, 4.929, 13.722], [8.194, 10.5, 13.811], [2.688, 7.685, 13.873], [5.986, 2.047, 14.174], [0.331, 8.082, 14.892], [1.216, 3.83, 14.953], [3.523, 2.727, 14.967], [1.98, 11.341, 15.008], [8.066, 0.759, 15.007], [7.211, 4.88, 15.02], [4.893, 6.004, 15.07], [4.249, 10.236, 15.013], [6.48, 9.212, 15.077], [6.161, 11.413, 16.182], [2.26, 9.115, 16.161], [5.347, 3.802, 16.217], [3.875, 0.638, 16.249], [0.765, 5.936, 16.268], [0.061, 10.306, 16.258], [4.549, 8.117, 16.286], [7.638, 2.808, 16.277], [3.089, 4.862, 16.304], [6.821, 7.043, 16.313], [1.598, 1.74, 16.324], [0.39, 8.11, 17.501], [2.667, 7.012, 17.516], [1.942, 11.338, 17.527], [1.181, 3.843, 17.567], [5.75, 1.687, 17.523], [4.214, 10.28, 17.533], [4.953, 5.956, 17.569], [8.033, 0.637, 17.542], [6.493, 9.221, 17.567], [7.216, 4.899, 17.559], [3.478, 2.744, 17.577], [6.855, 7.057, 18.818], [0.042, 10.274, 18.798], [6.117, 11.365, 18.771], [7.638, 2.758, 18.817], [0.783, 5.993, 18.806], [2.309, 9.182, 18.756], [1.569, 1.677, 18.83], [3.065, 4.9, 18.832], [4.579, 8.122, 18.785], [3.843, 0.605, 18.791], [5.354, 3.817, 18.817], [0.415, 8.138, 20.07], [1.935, 11.336, 20.072], [8.011, 0.603, 20.087], [1.174, 3.831, 20.094], [2.688, 7.055, 20.078], [4.217, 10.27, 20.058], [3.45, 2.754, 20.107], [4.963, 5.977, 20.094], [6.487, 9.211, 20.073], [5.733, 1.683, 20.066], [7.249, 4.908, 20.075], [2.324, 9.207, 21.322], [3.826, 0.593, 21.335], [1.549, 1.68, 21.351], [3.072, 4.896, 21.359], [4.596, 8.129, 21.311], [6.11, 11.343, 21.325], [5.341, 3.847, 21.338], [6.881, 7.056, 21.335], [0.04, 10.272, 21.342], [7.627, 2.765, 21.343], [0.802, 5.966, 21.334], [4.217, 10.26, 22.602], [5.71, 1.693, 22.554], [3.428, 2.744, 22.643], [4.98, 6.002, 22.635], [6.501, 9.202, 22.6], [7.999, 0.614, 22.618], [7.251, 4.906, 22.603], [0.447, 8.125, 22.596], [1.927, 11.337, 22.618], [1.172, 3.814, 22.657], [2.71, 7.048, 22.6]]}}, {"contact_face": "(110)", "contact_strains_percent": [1.1, 1.1], "area_angstrom2": 74.0, "formula": "As18Cu77Ga38Sb22", "electron_barrier_eV": 0.1, "hole_barrier_eV": 0.31, "interface_energy_J_per_m2": 0.93, "k_mesh": [4, 4, 1], "largest_force_eV_per_angstrom": 0.029, "relaxation_settled": true, "thickest_mixed_layer_angstrom": 1.4, "contact_atoms": 77, "contact_atoms_over_3.6_angstrom_from_the_semiconductors": 43, "structure_from_the_learned_potential": {"lattice_angstrom": [[4.176, 5.905, 0.0], [-8.351, 5.905, 0.0], [1.35, -4.596, 39.291]], "species": ["Cu", "Cu", "Cu", "Cu", "Cu", "Cu", "Cu", "Cu", "Cu", "Cu", "Cu", "Cu", "Cu", "Cu", "Cu", "Cu", "Cu", "Cu", "Cu", "Cu", "Cu", "Ga", "Cu", "Sb", "Ga", "Sb", "Ga", "Cu", "Sb", "As", "As", "As", "Ga", "Ga", "Ga", "Ga", "Ga", "Ga", "Sb", "Sb", "Sb", "As", "Ga", "As", "Ga", "As", "Ga", "Ga", "Sb", "Ga", "Sb", "Ga", "Sb", "As", "Ga", "As", "Ga", "As", "Ga", "Ga", "Sb", "Ga", "Sb", "Ga", "Sb", "As", "Ga", "As", "Ga", "As", "Ga", "Ga", "Sb", "Ga", "Sb", "Ga", "Sb", "As", "As", "As", "Ga", "Ga", "Ga", "Ga", "Sb", "Ga", "Ga", "Sb", "Sb", "Ga", "As", "As", "As", "Ga", "Ga", "Sb", "Sb", "Ga", "Ga", "Sb", "Sb", "Cu", "Cu", "Cu", "Cu", "Cu", "Cu", "Cu", "Cu", "Cu", "Cu", "Cu", "Cu", "Cu", "Cu", "Cu", "Cu", "Cu", "Cu", "Cu", "Cu", "Cu", "Cu", "Cu", "Cu", "Cu", "Cu", "Cu", "Cu", "Cu", "Cu", "Cu", "Cu", "Cu", "Cu", "Cu", "Cu", "Cu", "Cu", "Cu", "Cu", "Cu", "Cu", "Cu", "Cu", "Cu", "Cu", "Cu", "Cu", "Cu", "Cu", "Cu", "Cu", "Cu", "Cu"], "cartesian_positions_angstrom": [[0.27, 6.469, -15.564], [-1.835, 3.521, -15.555], [-3.925, 9.427, -15.539], [2.346, 4.991, -15.539], [-5.99, 6.445, -15.51], [-3.909, 5.002, -15.514], [0.26, 2.039, -15.527], [-1.828, 7.939, -15.474], [-6.011, 8.659, -14.323], [2.358, 7.214, -14.314], [0.256, 4.278, -14.315], [-3.932, 11.629, -14.309], [0.243, 8.678, -14.229], [-1.812, 5.735, -14.218], [-1.81, 10.107, -14.201], [-3.897, 7.243, -14.188], [-1.836, 3.542, -13.074], [0.298, 6.497, -13.062], [-6.062, 6.341, -13.002], [-3.865, 9.514, -12.996], [2.337, 4.964, -12.975], [-3.841, 5.031, -12.973], [0.239, 2.056, -12.954], [-1.877, 7.804, -12.412], [0.096, 4.434, -11.792], [-5.846, 8.476, -11.683], [-3.881, 11.586, -11.581], [-1.532, 10.268, -11.572], [2.216, 7.345, -11.535], [-4.148, 4.53, -9.567], [-4.069, 10.477, -9.278], [-0.045, 4.374, -9.308], [-2.03, 9.02, -9.407], [-2.168, 3.042, -9.362], [-6.191, 9.17, -9.185], [-4.177, 5.727, -7.364], [-0.035, 5.826, -7.282], [-4.138, 11.79, -7.22], [-2.121, 7.371, -7.378], [2.065, 7.361, -7.294], [-6.197, 7.384, -7.298], [-4.176, 4.429, -5.22], [-2.088, 8.96, -5.22], [-4.176, 10.334, -5.22], [2.088, 3.055, -5.22], [0.0, 4.429, -5.22], [-2.088, 3.055, -5.22], [-4.176, 5.803, -3.132], [-2.088, 7.381, -3.132], [-4.176, 11.708, -3.132], [-6.264, 7.381, -3.132], [0.0, 5.803, -3.132], [2.088, 7.381, -3.132], [-4.176, 4.429, -1.044], [-2.088, 8.96, -1.044], [-4.176, 10.334, -1.044], [2.088, 3.055, -1.044], [0.0, 4.429, -1.044], [-2.088, 3.055, -1.044], [-4.176, 5.803, 1.044], [-2.088, 7.381, 1.044], [-4.176, 11.708, 1.044], [-6.264, 7.381, 1.044], [0.0, 5.803, 1.044], [2.088, 7.381, 1.044], [-4.176, 4.429, 3.132], [-2.088, 8.96, 3.132], [-4.176, 10.334, 3.132], [2.088, 3.055, 3.132], [0.0, 4.429, 3.132], [-2.088, 3.055, 3.132], [-4.176, 5.803, 5.22], [-2.088, 7.381, 5.22], [-4.176, 11.708, 5.22], [-6.264, 7.381, 5.22], [0.0, 5.803, 5.22], [2.088, 7.381, 5.22], [0.002, 4.428, 7.26], [-4.159, 4.399, 7.289], [-4.204, 10.33, 7.307], [-6.276, 8.964, 7.279], [-2.098, 8.952, 7.342], [-2.073, 3.017, 7.362], [0.017, 5.849, 9.277], [-6.287, 7.251, 9.26], [-4.137, 5.792, 9.341], [-4.255, 11.683, 9.408], [-2.067, 7.405, 9.474], [2.075, 7.462, 9.58], [-6.308, 8.906, 11.207], [0.026, 4.408, 11.255], [-4.183, 10.176, 11.409], [-4.235, 4.613, 11.522], [-2.013, 8.938, 11.65], [-2.152, 3.251, 11.732], [1.025, 5.997, 13.164], [-6.684, 7.692, 13.536], [-4.45, 5.998, 13.66], [-4.762, 10.876, 13.694], [-2.166, 7.637, 14.049], [-2.28, 2.942, 14.484], [1.588, 4.079, 14.96], [-4.585, 8.51, 14.949], [-6.718, 5.489, 14.976], [-0.635, 5.53, 15.02], [-0.402, 1.162, 15.043], [-4.643, 4.006, 15.057], [1.612, 6.308, 16.208], [-2.567, 9.216, 16.205], [-4.636, 10.721, 16.222], [-0.47, 7.746, 16.224], [-4.666, 6.257, 16.252], [-2.602, 4.842, 16.301], [-0.452, 3.377, 16.314], [-6.699, 7.819, 16.284], [-2.579, 2.588, 17.507], [-2.567, 7.034, 17.487], [1.626, 4.111, 17.507], [-4.636, 8.509, 17.494], [-6.754, 5.549, 17.493], [-0.472, 5.57, 17.522], [-0.472, 1.129, 17.528], [-4.677, 4.066, 17.542], [-2.564, 4.822, 18.764], [-0.479, 7.771, 18.747], [-4.65, 6.303, 18.742], [-2.573, 9.248, 18.736], [-6.739, 7.78, 18.749], [-4.654, 10.723, 18.748], [-0.472, 3.346, 18.79], [1.614, 6.304, 18.755], [-4.653, 4.084, 20.021], [-2.56, 7.04, 19.999], [-6.738, 5.563, 19.988], [-4.656, 8.515, 20.002], [-0.477, 1.132, 20.028], [1.608, 4.091, 20.018], [-2.563, 2.612, 20.02], [-0.472, 5.56, 20.036], [-2.566, 9.252, 21.244], [-4.65, 6.302, 21.248], [-4.656, 10.732, 21.247], [-6.742, 7.781, 21.244], [1.612, 6.306, 21.264], [-0.479, 3.347, 21.297], [-0.473, 7.772, 21.263], [-2.56, 4.826, 21.261], [-4.648, 8.518, 22.496], [-6.741, 5.556, 22.483], [1.606, 4.094, 22.533], [-0.477, 1.14, 22.534], [-0.472, 5.557, 22.556], [-2.568, 2.612, 22.545], [-2.56, 7.046, 22.494], [-4.656, 4.079, 22.505]]}, "structure_relaxed_in_r2scan": {"lattice_angstrom": [[4.176, 5.905, 0.0], [-8.351, 5.905, 0.0], [1.35, -4.58, 39.302]], "species": ["Cu", "Cu", "Cu", "Cu", "Cu", "Cu", "Cu", "Cu", "Cu", "Cu", "Cu", "Cu", "Cu", "Cu", "Cu", "Cu", "Cu", "Cu", "Cu", "Cu", "Cu", "Ga", "Cu", "Sb", "Ga", "Sb", "Ga", "Cu", "Sb", "As", "As", "As", "Ga", "Ga", "Ga", "Ga", "Ga", "Ga", "Sb", "Sb", "Sb", "As", "Ga", "As", "Ga", "As", "Ga", "Ga", "Sb", "Ga", "Sb", "Ga", "Sb", "As", "Ga", "As", "Ga", "As", "Ga", "Ga", "Sb", "Ga", "Sb", "Ga", "Sb", "As", "Ga", "As", "Ga", "As", "Ga", "Ga", "Sb", "Ga", "Sb", "Ga", "Sb", "As", "As", "As", "Ga", "Ga", "Ga", "Ga", "Sb", "Ga", "Ga", "Sb", "Sb", "Ga", "As", "As", "As", "Ga", "Ga", "Sb", "Sb", "Ga", "Ga", "Sb", "Sb", "Cu", "Cu", "Cu", "Cu", "Cu", "Cu", "Cu", "Cu", "Cu", "Cu", "Cu", "Cu", "Cu", "Cu", "Cu", "Cu", "Cu", "Cu", "Cu", "Cu", "Cu", "Cu", "Cu", "Cu", "Cu", "Cu", "Cu", "Cu", "Cu", "Cu", "Cu", "Cu", "Cu", "Cu", "Cu", "Cu", "Cu", "Cu", "Cu", "Cu", "Cu", "Cu", "Cu", "Cu", "Cu", "Cu", "Cu", "Cu", "Cu", "Cu", "Cu", "Cu", "Cu", "Cu"], "cartesian_positions_angstrom": [[0.275, 6.463, -15.555], [-1.831, 3.508, -15.562], [-3.919, 9.414, -15.529], [2.35, 4.978, -15.547], [-5.991, 6.432, -15.509], [-3.911, 5.006, -15.512], [0.265, 2.037, -15.527], [-1.829, 7.92, -15.463], [-6.008, 8.654, -14.32], [2.368, 7.2, -14.318], [0.272, 4.268, -14.317], [-3.948, 11.619, -14.311], [0.248, 8.665, -14.232], [-1.795, 5.72, -14.215], [-1.824, 10.077, -14.194], [-3.897, 7.24, -14.169], [-1.826, 3.522, -13.083], [0.314, 6.501, -13.052], [-6.067, 6.328, -13.011], [-3.866, 9.507, -12.977], [2.351, 4.957, -12.981], [-3.842, 5.01, -12.983], [0.243, 2.036, -12.959], [-1.877, 7.796, -12.372], [0.094, 4.436, -11.803], [-5.844, 8.446, -11.675], [-3.858, 11.582, -11.56], [-1.566, 10.27, -11.579], [2.226, 7.347, -11.516], [-4.162, 4.554, -9.572], [-4.092, 10.483, -9.254], [-0.061, 4.376, -9.303], [-2.04, 9.037, -9.412], [-2.19, 3.056, -9.354], [-6.214, 9.165, -9.175], [-4.183, 5.731, -7.362], [-0.038, 5.828, -7.279], [-4.149, 11.798, -7.204], [-2.122, 7.376, -7.377], [2.057, 7.371, -7.288], [-6.203, 7.384, -7.288], [-4.176, 4.429, -5.22], [-2.088, 8.96, -5.22], [-4.176, 10.334, -5.22], [2.088, 3.055, -5.22], [0.0, 4.429, -5.22], [-2.088, 3.055, -5.22], [-4.176, 5.803, -3.132], [-2.088, 7.381, -3.132], [-4.176, 11.708, -3.132], [-6.264, 7.381, -3.132], [0.0, 5.803, -3.132], [2.088, 7.381, -3.132], [-4.176, 4.429, -1.044], [-2.088, 8.96, -1.044], [-4.176, 10.334, -1.044], [2.088, 3.055, -1.044], [0.0, 4.429, -1.044], [-2.088, 3.055, -1.044], [-4.176, 5.803, 1.044], [-2.088, 7.381, 1.044], [-4.176, 11.708, 1.044], [-6.264, 7.381, 1.044], [0.0, 5.803, 1.044], [2.088, 7.381, 1.044], [-4.176, 4.429, 3.132], [-2.088, 8.96, 3.132], [-4.176, 10.334, 3.132], [2.088, 3.055, 3.132], [0.0, 4.429, 3.132], [-2.088, 3.055, 3.132], [-4.176, 5.803, 5.22], [-2.088, 7.381, 5.22], [-4.176, 11.708, 5.22], [-6.264, 7.381, 5.22], [0.0, 5.803, 5.22], [2.088, 7.381, 5.22], [-0.0, 4.43, 7.256], [-4.156, 4.394, 7.285], [-4.204, 10.334, 7.308], [-6.278, 8.966, 7.277], [-2.103, 8.95, 7.352], [-2.072, 3.014, 7.371], [0.012, 5.857, 9.262], [-6.279, 7.242, 9.241], [-4.137, 5.775, 9.339], [-4.251, 11.681, 9.41], [-2.076, 7.4, 9.482], [2.076, 7.459, 9.593], [-6.293, 8.906, 11.178], [0.023, 4.377, 11.212], [-4.179, 10.174, 11.402], [-4.258, 4.594, 11.518], [-2.025, 8.905, 11.679], [-2.168, 3.233, 11.75], [1.019, 5.969, 13.115], [-6.677, 7.714, 13.523], [-4.478, 5.998, 13.65], [-4.75, 10.878, 13.699], [-2.202, 7.568, 14.071], [-2.315, 2.908, 14.507], [1.58, 4.08, 14.954], [-4.597, 8.536, 14.952], [-6.707, 5.508, 14.97], [-0.63, 5.519, 14.995], [-0.383, 1.181, 15.014], [-4.659, 4.019, 15.054], [1.621, 6.322, 16.176], [-2.573, 9.22, 16.19], [-4.63, 10.742, 16.218], [-0.457, 7.756, 16.21], [-4.662, 6.27, 16.246], [-2.597, 4.836, 16.288], [-0.443, 3.389, 16.29], [-6.694, 7.83, 16.286], [-2.58, 2.589, 17.513], [-2.561, 7.033, 17.452], [1.633, 4.128, 17.509], [-4.632, 8.507, 17.486], [-6.748, 5.556, 17.488], [-0.473, 5.575, 17.503], [-0.472, 1.136, 17.516], [-4.677, 4.07, 17.532], [-2.563, 4.828, 18.745], [-0.482, 7.772, 18.734], [-4.643, 6.311, 18.733], [-2.569, 9.247, 18.73], [-6.74, 7.784, 18.746], [-4.654, 10.724, 18.737], [-0.473, 3.351, 18.775], [1.616, 6.309, 18.74], [-4.647, 4.087, 20.02], [-2.554, 7.041, 19.993], [-6.734, 5.563, 19.994], [-4.657, 8.522, 20.008], [-0.483, 1.133, 20.031], [1.605, 4.093, 20.031], [-2.559, 2.624, 20.028], [-0.466, 5.57, 20.031], [-2.56, 9.254, 21.24], [-4.644, 6.302, 21.246], [-4.657, 10.739, 21.247], [-6.748, 7.788, 21.252], [1.608, 6.306, 21.274], [-0.483, 3.353, 21.3], [-0.466, 7.776, 21.264], [-2.55, 4.833, 21.262], [-4.647, 8.521, 22.499], [-6.744, 5.557, 22.492], [1.604, 4.102, 22.555], [-0.473, 1.154, 22.548], [-0.471, 5.554, 22.576], [-2.564, 2.62, 22.564], [-2.552, 7.055, 22.5], [-4.649, 4.088, 22.514]]}}, {"contact_face": "(100)", "contact_strains_percent": [4.4, -1.6], "area_angstrom2": 98.6, "formula": "As24Cu119Ga54Sb28", "electron_barrier_eV": 0.12, "hole_barrier_eV": 0.3, "interface_energy_J_per_m2": 0.97, "k_mesh": [4, 2, 1], "largest_force_eV_per_angstrom": 0.031, "relaxation_settled": true, "thickest_mixed_layer_angstrom": 0.2, "contact_atoms": 119, "contact_atoms_over_3.6_angstrom_from_the_semiconductors": 83, "structure_from_the_learned_potential": {"lattice_angstrom": [[-8.351, 0.0, 0.0], [-4.176, -11.811, 0.0], [2.013, 5.232, 41.612]], "species": ["Cu", "Cu", "Cu", "Cu", "Cu", "Cu", "Cu", "Cu", "Cu", "Cu", "Cu", "Cu", "Cu", "Cu", "Cu", "Cu", "Cu", "Cu", "Cu", "Cu", "Cu", "Cu", "Cu", "Cu", "Cu", "Cu", "Cu", "Cu", "Cu", "Cu", "Ga", "Ga", "Ga", "Ga", "Sb", "Sb", "Ga", "Sb", "Sb", "Ga", "As", "As", "As", "As", "Ga", "Ga", "Ga", "Ga", "Ga", "Ga", "Ga", "Sb", "Sb", "Sb", "Sb", "As", "Ga", "As", "Ga", "As", "Ga", "As", "Ga", "Ga", "Sb", "Ga", "Sb", "Ga", "Sb", "Ga", "Sb", "As", "Ga", "As", "Ga", "As", "Ga", "As", "Ga", "Ga", "Sb", "Ga", "Sb", "Ga", "Sb", "Ga", "Sb", "As", "Ga", "As", "Ga", "As", "Ga", "As", "Ga", "Ga", "Sb", "Ga", "Sb", "Ga", "Sb", "Ga", "Sb", "As", "As", "As", "As", "Ga", "Ga", "Ga", "Ga", "Ga", "Ga", "Ga", "Ga", "Sb", "Sb", "Sb", "Sb", "Ga", "As", "As", "Ga", "As", "Ga", "As", "Ga", "Ga", "Sb", "Ga", "Sb", "Sb", "Ga", "Sb", "Ga", "Cu", "Cu", "Cu", "Cu", "Cu", "Ga", "Cu", "Cu", "Cu", "Cu", "Cu", "Cu", "Cu", "Cu", "Cu", "Cu", "Cu", "Cu", "Cu", "Cu", "Cu", "Cu", "Cu", "Cu", "Cu", "Cu", "Cu", "Cu", "Cu", "Cu", "Cu", "Cu", "Cu", "Cu", "Cu", "Cu", "Cu", "Cu", "Cu", "Cu", "Cu", "Cu", "Cu", "Cu", "Cu", "Cu", "Cu", "Cu", "Cu", "Cu", "Cu", "Cu", "Cu", "Cu", "Cu", "Cu", "Cu", "Cu", "Cu", "Cu", "Cu", "Cu", "Cu", "Cu", "Cu", "Cu", "Cu", "Cu", "Cu", "Cu", "Cu", "Cu", "Cu", "Cu", "Cu", "Cu", "Cu", "Cu", "Cu", "Cu", "Cu", "Cu", "Cu", "Cu", "Cu", "Cu", "Cu", "Cu", "Cu", "Cu"], "cartesian_positions_angstrom": [[-1.094, -2.51, -15.412], [-1.937, -0.162, -15.405], [-8.585, -4.892, -15.399], [-2.83, -5.681, -15.391], [-10.304, -8.013, -15.394], [-11.957, -11.211, -15.391], [-3.661, -3.28, -15.392], [-9.45, -10.384, -15.361], [-4.467, -8.796, -15.352], [-6.925, -1.736, -15.345], [-6.946, -9.579, -15.335], [-4.49, -0.915, -15.338], [-6.085, -4.101, -15.302], [-5.318, -6.484, -15.288], [-7.781, -7.28, -15.298], [-1.958, -4.063, -13.77], [-11.163, -9.554, -13.707], [-5.174, -10.448, -13.676], [-9.466, -6.453, -13.656], [-8.648, -1.029, -13.606], [-2.827, -1.696, -13.622], [-7.741, -11.137, -13.628], [-3.618, -7.225, -13.573], [-7.814, -3.348, -13.6], [-6.947, -5.746, -13.533], [-6.244, -0.168, -13.506], [-5.227, -2.421, -13.486], [-8.726, -8.83, -13.476], [-4.374, -4.799, -13.49], [-6.165, -8.168, -13.303], [-1.217, -2.644, -11.946], [-8.07, -7.05, -11.756], [-4.26, -0.704, -11.705], [-5.08, -6.603, -11.693], [-2.429, -5.459, -11.665], [-6.246, -4.004, -11.678], [-8.233, 0.087, -11.477], [-10.082, -10.222, -11.504], [-6.422, -10.272, -11.476], [-1.938, -2.819, -9.563], [-8.249, -1.303, -9.33], [-4.356, -7.425, -9.39], [-4.091, -1.524, -9.373], [-8.383, -7.411, -9.315], [-10.529, -8.694, -9.386], [-6.239, -2.745, -9.334], [-6.377, -8.834, -9.229], [-4.183, -6.0, -7.334], [-4.184, -0.121, -7.309], [-8.368, -5.96, -7.282], [-8.288, -0.068, -7.231], [-2.089, -4.391, -7.417], [-6.266, -4.421, -7.328], [-10.415, -10.302, -7.316], [-6.258, -10.423, -7.221], [-8.351, -7.381, -5.22], [-10.439, -8.755, -5.22], [-4.176, -7.381, -5.22], [-6.264, -8.755, -5.22], [-4.176, -1.476, -5.22], [-6.264, -2.85, -5.22], [-8.351, -1.476, -5.22], [-2.088, -2.85, -5.22], [-8.351, -6.008, -3.132], [-10.439, -10.334, -3.132], [-4.176, -6.008, -3.132], [-6.264, -10.334, -3.132], [-4.176, -0.103, -3.132], [-6.264, -4.429, -3.132], [-8.351, -0.103, -3.132], [-2.088, -4.429, -3.132], [-8.351, -7.381, -1.044], [-10.439, -8.755, -1.044], [-4.176, -7.381, -1.044], [-6.264, -8.755, -1.044], [-4.176, -1.476, -1.044], [-6.264, -2.85, -1.044], [-8.351, -1.476, -1.044], [-2.088, -2.85, -1.044], [-8.351, -6.008, 1.044], [-10.439, -10.334, 1.044], [-4.176, -6.008, 1.044], [-6.264, -10.334, 1.044], [-4.176, -0.103, 1.044], [-6.264, -4.429, 1.044], [-8.351, -0.103, 1.044], [-2.088, -4.429, 1.044], [-8.351, -7.381, 3.132], [-10.439, -8.755, 3.132], [-4.176, -7.381, 3.132], [-6.264, -8.755, 3.132], [-4.176, -1.476, 3.132], [-6.264, -2.85, 3.132], [-8.351, -1.476, 3.132], [-2.088, -2.85, 3.132], [-8.351, -6.008, 5.22], [-10.439, -10.334, 5.22], [-4.176, -6.008, 5.22], [-6.264, -10.334, 5.22], [-4.176, -0.103, 5.22], [-6.264, -4.429, 5.22], [-8.351, -0.103, 5.22], [-2.088, -4.429, 5.22], [-4.173, -7.399, 7.289], [-8.354, -1.481, 7.296], [-8.358, -7.384, 7.308], [-4.18, -1.476, 7.311], [-6.263, -2.851, 7.302], [-10.434, -8.762, 7.31], [-6.272, -8.758, 7.311], [-2.093, -2.865, 7.318], [-8.355, -0.052, 9.329], [-4.182, -6.052, 9.375], [-4.188, -0.084, 9.386], [-8.357, -6.022, 9.402], [-6.262, -4.482, 9.358], [-6.278, -10.327, 9.414], [-2.1, -4.444, 9.423], [-10.443, -10.299, 9.437], [-6.276, -2.838, 11.358], [-8.298, -1.442, 11.375], [-4.21, -1.491, 11.454], [-2.049, -2.78, 11.467], [-4.258, -7.374, 11.494], [-10.453, -8.646, 11.49], [-8.304, -7.391, 11.513], [-6.282, -8.856, 11.594], [-4.277, -5.813, 13.416], [-2.028, -4.44, 13.508], [-8.13, -0.36, 13.595], [-6.299, -10.692, 13.594], [-6.414, -4.071, 13.691], [-4.468, -0.505, 13.729], [-10.225, -9.983, 13.755], [-8.362, -6.355, 13.784], [-5.65, -2.083, 15.483], [-8.196, -2.674, 15.58], [-8.205, -10.582, 15.588], [-9.166, -8.248, 15.58], [-6.74, 0.152, 15.626], [-4.156, -6.888, 15.684], [-6.748, -7.517, 15.694], [-4.789, -4.42, 15.705], [-9.978, -5.909, 15.729], [-0.864, -0.41, 15.746], [-3.292, -1.221, 15.744], [-11.649, -9.185, 15.762], [-7.478, -5.146, 15.78], [-2.357, -3.487, 15.804], [-5.775, -9.778, 15.85], [-4.988, -0.458, 17.397], [-9.932, -9.924, 17.418], [-6.566, -3.551, 17.432], [-10.783, -7.536, 17.458], [-7.446, -1.244, 17.466], [-5.779, -5.954, 17.472], [-8.328, -6.73, 17.471], [-3.264, -5.173, 17.487], [-4.096, -2.804, 17.481], [-7.512, -9.076, 17.495], [-1.581, -1.964, 17.502], [-9.076, -4.312, 17.492], [-6.664, -11.438, 17.497], [-4.946, -8.302, 17.528], [-4.118, -10.697, 17.522], [-9.952, -5.937, 19.229], [-7.437, -5.144, 19.217], [-4.944, -4.37, 19.231], [-2.424, -3.573, 19.23], [-11.609, -9.105, 19.232], [-9.146, -8.316, 19.234], [-6.632, -7.515, 19.239], [-4.104, -6.731, 19.254], [-0.772, -0.43, 19.261], [-10.786, -11.467, 19.224], [-8.318, -10.688, 19.229], [-5.803, -9.886, 19.244], [-8.261, -2.778, 19.246], [-5.771, -2.005, 19.224], [-3.293, -1.219, 19.234], [-8.285, -6.727, 20.978], [-5.781, -5.942, 20.986], [-3.266, -5.15, 20.982], [-9.11, -4.364, 20.983], [-9.964, -9.891, 20.997], [-7.464, -9.102, 20.985], [-4.948, -8.315, 20.984], [-10.792, -7.521, 20.991], [-7.443, -1.214, 21.0], [-4.953, -0.439, 20.997], [-6.627, -11.461, 20.99], [-4.109, -10.668, 20.993], [-6.608, -3.578, 20.991], [-4.11, -2.797, 20.984], [-1.604, -2.01, 20.991], [-6.614, -7.521, 22.732], [-4.11, -6.73, 22.736], [-9.952, -5.939, 22.734], [-7.445, -5.153, 22.739], [-8.288, -10.678, 22.749], [-5.788, -9.891, 22.748], [-11.631, -9.101, 22.75], [-9.118, -8.307, 22.73], [-5.779, -2.008, 22.751], [-3.28, -1.228, 22.738], [-0.774, -0.436, 22.749], [-10.789, -11.456, 22.764], [-4.941, -4.37, 22.742], [-2.438, -3.584, 22.74], [-8.285, -2.794, 22.749], [-4.959, -8.303, 24.486], [-10.778, -7.521, 24.47], [-8.279, -6.73, 24.481], [-5.777, -5.94, 24.499], [-6.642, -11.475, 24.507], [-4.119, -10.677, 24.503], [-9.923, -9.879, 24.502], [-7.459, -9.092, 24.494], [-4.111, -2.797, 24.506], [-1.628, -2.016, 24.489], [-7.441, -1.224, 24.503], [-4.929, -0.45, 24.519], [-3.271, -5.15, 24.493], [-9.118, -4.375, 24.497], [-6.607, -3.581, 24.502]]}, "structure_relaxed_in_r2scan": {"lattice_angstrom": [[-8.351, 0.0, 0.0], [-4.176, -11.811, 0.0], [2.019, 5.253, 41.63]], "species": ["Cu", "Cu", "Cu", "Cu", "Cu", "Cu", "Cu", "Cu", "Cu", "Cu", "Cu", "Cu", "Cu", "Cu", "Cu", "Cu", "Cu", "Cu", "Cu", "Cu", "Cu", "Cu", "Cu", "Cu", "Cu", "Cu", "Cu", "Cu", "Cu", "Cu", "Ga", "Ga", "Ga", "Ga", "Sb", "Sb", "Ga", "Sb", "Sb", "Ga", "As", "As", "As", "As", "Ga", "Ga", "Ga", "Ga", "Ga", "Ga", "Ga", "Sb", "Sb", "Sb", "Sb", "As", "Ga", "As", "Ga", "As", "Ga", "As", "Ga", "Ga", "Sb", "Ga", "Sb", "Ga", "Sb", "Ga", "Sb", "As", "Ga", "As", "Ga", "As", "Ga", "As", "Ga", "Ga", "Sb", "Ga", "Sb", "Ga", "Sb", "Ga", "Sb", "As", "Ga", "As", "Ga", "As", "Ga", "As", "Ga", "Ga", "Sb", "Ga", "Sb", "Ga", "Sb", "Ga", "Sb", "As", "As", "As", "As", "Ga", "Ga", "Ga", "Ga", "Ga", "Ga", "Ga", "Ga", "Sb", "Sb", "Sb", "Sb", "Ga", "As", "As", "Ga", "As", "Ga", "As", "Ga", "Ga", "Sb", "Ga", "Sb", "Sb", "Ga", "Sb", "Ga", "Cu", "Cu", "Cu", "Cu", "Cu", "Ga", "Cu", "Cu", "Cu", "Cu", "Cu", "Cu", "Cu", "Cu", "Cu", "Cu", "Cu", "Cu", "Cu", "Cu", "Cu", "Cu", "Cu", "Cu", "Cu", "Cu", "Cu", "Cu", "Cu", "Cu", "Cu", "Cu", "Cu", "Cu", "Cu", "Cu", "Cu", "Cu", "Cu", "Cu", "Cu", "Cu", "Cu", "Cu", "Cu", "Cu", "Cu", "Cu", "Cu", "Cu", "Cu", "Cu", "Cu", "Cu", "Cu", "Cu", "Cu", "Cu", "Cu", "Cu", "Cu", "Cu", "Cu", "Cu", "Cu", "Cu", "Cu", "Cu", "Cu", "Cu", "Cu", "Cu", "Cu", "Cu", "Cu", "Cu", "Cu", "Cu", "Cu", "Cu", "Cu", "Cu", "Cu", "Cu", "Cu", "Cu", "Cu", "Cu", "Cu", "Cu"], "cartesian_positions_angstrom": [[-1.099, -2.51, -15.439], [-1.948, -0.173, -15.407], [-8.566, -4.899, -15.424], [-2.831, -5.701, -15.399], [-10.305, -8.03, -15.414], [-11.969, -11.223, -15.393], [-3.673, -3.296, -15.409], [-9.454, -10.396, -15.359], [-4.469, -8.8, -15.36], [-6.939, -1.749, -15.347], [-6.949, -9.602, -15.336], [-4.508, -0.94, -15.35], [-6.083, -4.108, -15.306], [-5.315, -6.486, -15.305], [-7.768, -7.304, -15.328], [-1.948, -4.068, -13.827], [-11.153, -9.547, -13.719], [-5.17, -10.452, -13.676], [-9.442, -6.476, -13.703], [-8.668, -1.058, -13.614], [-2.856, -1.722, -13.624], [-7.768, -11.169, -13.649], [-3.629, -7.236, -13.584], [-7.824, -3.37, -13.594], [-6.948, -5.752, -13.576], [-6.238, -0.168, -13.517], [-5.258, -2.432, -13.476], [-8.7, -8.841, -13.465], [-4.37, -4.791, -13.505], [-6.15, -8.163, -13.308], [-1.304, -2.68, -11.956], [-8.056, -6.993, -11.758], [-4.251, -0.703, -11.701], [-5.063, -6.588, -11.687], [-2.4, -5.498, -11.743], [-6.261, -4.045, -11.666], [-8.262, 0.077, -11.51], [-10.113, -10.232, -11.506], [-6.471, -10.256, -11.498], [-1.92, -2.758, -9.546], [-8.227, -1.281, -9.319], [-4.364, -7.426, -9.379], [-4.095, -1.506, -9.361], [-8.378, -7.394, -9.309], [-10.525, -8.676, -9.385], [-6.232, -2.751, -9.329], [-6.388, -8.841, -9.232], [-4.181, -6.0, -7.327], [-4.189, -0.12, -7.302], [-8.373, -5.954, -7.272], [-8.28, -0.053, -7.216], [-2.09, -4.375, -7.424], [-6.266, -4.422, -7.319], [-10.407, -10.287, -7.316], [-6.26, -10.422, -7.218], [-8.351, -7.381, -5.22], [-10.439, -8.755, -5.22], [-4.176, -7.381, -5.22], [-6.264, -8.755, -5.22], [-4.176, -1.476, -5.22], [-6.264, -2.85, -5.22], [-8.351, -1.476, -5.22], [-2.088, -2.85, -5.22], [-8.351, -6.008, -3.132], [-10.439, -10.334, -3.132], [-4.176, -6.008, -3.132], [-6.264, -10.334, -3.132], [-4.176, -0.103, -3.132], [-6.264, -4.429, -3.132], [-8.351, -0.103, -3.132], [-2.088, -4.429, -3.132], [-8.351, -7.381, -1.044], [-10.439, -8.755, -1.044], [-4.176, -7.381, -1.044], [-6.264, -8.755, -1.044], [-4.176, -1.476, -1.044], [-6.264, -2.85, -1.044], [-8.351, -1.476, -1.044], [-2.088, -2.85, -1.044], [-8.351, -6.008, 1.044], [-10.439, -10.334, 1.044], [-4.176, -6.008, 1.044], [-6.264, -10.334, 1.044], [-4.176, -0.103, 1.044], [-6.264, -4.429, 1.044], [-8.351, -0.103, 1.044], [-2.088, -4.429, 1.044], [-8.351, -7.381, 3.132], [-10.439, -8.755, 3.132], [-4.176, -7.381, 3.132], [-6.264, -8.755, 3.132], [-4.176, -1.476, 3.132], [-6.264, -2.85, 3.132], [-8.351, -1.476, 3.132], [-2.088, -2.85, 3.132], [-8.351, -6.008, 5.22], [-10.439, -10.334, 5.22], [-4.176, -6.008, 5.22], [-6.264, -10.334, 5.22], [-4.176, -0.103, 5.22], [-6.264, -4.429, 5.22], [-8.351, -0.103, 5.22], [-2.088, -4.429, 5.22], [-4.173, -7.398, 7.287], [-8.354, -1.48, 7.294], [-8.357, -7.38, 7.305], [-4.18, -1.475, 7.308], [-6.264, -2.848, 7.304], [-10.432, -8.76, 7.311], [-6.273, -8.757, 7.318], [-2.093, -2.865, 7.325], [-8.354, -0.053, 9.329], [-4.182, -6.049, 9.371], [-4.187, -0.092, 9.387], [-8.356, -6.023, 9.403], [-6.262, -4.48, 9.357], [-6.279, -10.329, 9.421], [-2.098, -4.44, 9.434], [-10.439, -10.301, 9.43], [-6.275, -2.849, 11.367], [-8.292, -1.436, 11.38], [-4.208, -1.491, 11.455], [-2.045, -2.779, 11.486], [-4.262, -7.383, 11.476], [-10.459, -8.649, 11.48], [-8.309, -7.392, 11.506], [-6.288, -8.867, 11.609], [-4.286, -5.851, 13.43], [-2.015, -4.469, 13.52], [-8.095, -0.404, 13.631], [-6.29, -10.708, 13.617], [-6.434, -4.111, 13.688], [-4.472, -0.493, 13.728], [-10.253, -10.018, 13.733], [-8.338, -6.391, 13.799], [-5.65, -2.077, 15.465], [-8.193, -2.658, 15.55], [-8.224, -10.588, 15.606], [-9.177, -8.259, 15.556], [-6.719, 0.17, 15.651], [-4.18, -6.888, 15.706], [-6.777, -7.521, 15.683], [-4.774, -4.391, 15.692], [-9.98, -5.915, 15.742], [-0.864, -0.416, 15.758], [-3.291, -1.215, 15.742], [-11.642, -9.168, 15.745], [-7.496, -5.134, 15.794], [-2.339, -3.467, 15.792], [-5.776, -9.766, 15.862], [-4.99, -0.457, 17.398], [-9.932, -9.92, 17.411], [-6.559, -3.542, 17.411], [-10.79, -7.538, 17.464], [-7.446, -1.243, 17.469], [-5.78, -5.945, 17.467], [-8.338, -6.736, 17.478], [-3.268, -5.166, 17.481], [-4.098, -2.798, 17.478], [-7.522, -9.083, 17.493], [-1.593, -1.963, 17.511], [-9.076, -4.304, 17.492], [-6.661, -11.44, 17.497], [-4.957, -8.305, 17.546], [-4.106, -10.687, 17.516], [-9.955, -5.933, 19.228], [-7.427, -5.139, 19.211], [-4.948, -4.366, 19.232], [-2.434, -3.578, 19.235], [-11.604, -9.104, 19.238], [-9.153, -8.317, 19.234], [-6.635, -7.512, 19.238], [-4.107, -6.727, 19.261], [-0.769, -0.424, 19.26], [-10.788, -11.461, 19.231], [-8.317, -10.693, 19.227], [-5.805, -9.884, 19.25], [-8.262, -2.776, 19.247], [-5.769, -2.004, 19.224], [-3.296, -1.218, 19.243], [-8.285, -6.72, 20.969], [-5.779, -5.94, 20.987], [-3.268, -5.149, 20.984], [-9.108, -4.362, 20.983], [-9.96, -9.889, 20.997], [-7.471, -9.1, 20.979], [-4.948, -8.313, 20.988], [-10.79, -7.518, 20.994], [-7.436, -1.208, 20.999], [-4.955, -0.438, 20.998], [-6.626, -11.46, 20.995], [-4.111, -10.662, 20.999], [-6.611, -3.573, 20.988], [-4.114, -2.801, 20.994], [-1.601, -2.007, 20.982], [-6.62, -7.516, 22.732], [-4.108, -6.727, 22.736], [-9.949, -5.934, 22.73], [-7.447, -5.149, 22.738], [-8.286, -10.676, 22.749], [-5.794, -9.886, 22.745], [-11.629, -9.098, 22.753], [-9.113, -8.299, 22.73], [-5.778, -2.006, 22.758], [-3.277, -1.228, 22.736], [-0.767, -0.432, 22.745], [-10.787, -11.448, 22.764], [-4.947, -4.37, 22.744], [-2.432, -3.58, 22.734], [-8.286, -2.789, 22.746], [-4.962, -8.292, 24.484], [-10.776, -7.509, 24.467], [-8.284, -6.726, 24.489], [-5.779, -5.938, 24.504], [-6.634, -11.468, 24.509], [-4.117, -10.671, 24.502], [-9.917, -9.868, 24.503], [-7.464, -9.086, 24.494], [-4.105, -2.797, 24.504], [-1.628, -2.01, 24.484], [-7.436, -1.217, 24.507], [-4.92, -0.442, 24.513], [-3.273, -5.141, 24.493], [-9.121, -4.377, 24.499], [-6.604, -3.581, 24.503]]}}, {"contact_face": "(100)", "contact_strains_percent": [1.1, -4.7], "area_angstrom2": 74.0, "formula": "As18Cu82Ga40Sb21", "electron_barrier_eV": 0.07, "hole_barrier_eV": 0.34, "interface_energy_J_per_m2": 1.03, "k_mesh": [4, 4, 1], "largest_force_eV_per_angstrom": 0.033, "relaxation_settled": true, "thickest_mixed_layer_angstrom": 0.4, "contact_atoms": 82, "contact_atoms_over_3.6_angstrom_from_the_semiconductors": 53, "structure_from_the_learned_potential": {"lattice_angstrom": [[4.176, 5.905, 0.0], [-8.351, 5.905, 0.0], [4.496, -2.548, 40.096]], "species": ["Cu", "Cu", "Cu", "Cu", "Cu", "Cu", "Cu", "Cu", "Cu", "Cu", "Cu", "Cu", "Cu", "Cu", "Cu", "Cu", "Cu", "Cu", "Cu", "Cu", "Cu", "Cu", "Sb", "Ga", "Ga", "Sb", "Ga", "Ga", "Sb", "Ga", "As", "As", "As", "Ga", "Ga", "Ga", "Ga", "Ga", "Sb", "Sb", "Sb", "As", "Ga", "As", "Ga", "As", "Ga", "Ga", "Sb", "Ga", "Sb", "Ga", "Sb", "As", "Ga", "As", "Ga", "As", "Ga", "Ga", "Sb", "Ga", "Sb", "Ga", "Sb", "As", "Ga", "As", "Ga", "As", "Ga", "Ga", "Sb", "Ga", "Sb", "Ga", "Sb", "As", "As", "As", "Ga", "Ga", "Ga", "Ga", "Ga", "Ga", "Sb", "Sb", "Sb", "Ga", "As", "As", "Ga", "As", "Ga", "Ga", "Sb", "Sb", "Ga", "Cu", "Ga", "Sb", "Cu", "Cu", "Cu", "Cu", "Cu", "Cu", "Cu", "Cu", "Cu", "Cu", "Cu", "Cu", "Cu", "Cu", "Cu", "Cu", "Cu", "Cu", "Cu", "Cu", "Cu", "Cu", "Cu", "Cu", "Cu", "Cu", "Cu", "Cu", "Cu", "Cu", "Cu", "Cu", "Cu", "Cu", "Cu", "Cu", "Cu", "Cu", "Cu", "Cu", "Cu", "Cu", "Cu", "Cu", "Cu", "Cu", "Cu", "Cu", "Cu", "Cu", "Cu", "Cu", "Cu", "Cu", "Cu", "Cu", "Cu", "Cu", "Cu"], "cartesian_positions_angstrom": [[-1.238, 3.331, -15.429], [0.85, 6.26, -15.419], [-1.591, 5.789, -15.398], [1.188, 3.824, -15.378], [0.509, 8.727, -15.359], [3.233, 6.783, -15.357], [-4.057, 5.279, -15.318], [-6.856, 7.293, -15.322], [-2.312, 10.698, -15.297], [-1.932, 8.228, -15.29], [-4.409, 7.779, -15.289], [-4.774, 10.24, -15.26], [-0.179, 4.807, -13.616], [-2.984, 6.607, -13.552], [-3.723, 11.703, -13.512], [-5.468, 6.327, -13.492], [-0.257, 7.273, -13.487], [-0.028, 2.329, -13.485], [-3.354, 9.184, -13.425], [-5.9, 8.921, -13.425], [-0.936, 9.732, -13.409], [2.103, 5.669, -13.309], [-2.473, 3.694, -13.111], [-4.747, 10.378, -11.746], [-4.171, 5.706, -11.547], [-1.914, 7.799, -11.574], [-1.472, 1.464, -11.567], [0.383, 5.876, -11.474], [-6.804, 7.399, -11.505], [-1.985, 2.984, -9.604], [0.029, 4.515, -9.398], [-4.085, 4.449, -9.394], [-4.232, 10.277, -9.333], [-6.334, 8.928, -9.319], [-2.056, 9.076, -9.308], [-4.136, 5.804, -7.303], [-4.241, 11.734, -7.278], [0.03, 5.831, -7.286], [2.084, 7.451, -7.372], [-2.064, 7.391, -7.307], [-6.278, 7.315, -7.284], [-4.176, 4.429, -5.22], [-2.088, 8.96, -5.22], [-4.176, 10.334, -5.22], [2.088, 3.055, -5.22], [0.0, 4.429, -5.22], [-2.088, 3.055, -5.22], [-4.176, 5.803, -3.132], [-2.088, 7.381, -3.132], [-4.176, 11.708, -3.132], [-6.264, 7.381, -3.132], [0.0, 5.803, -3.132], [2.088, 7.381, -3.132], [-4.176, 4.429, -1.044], [-2.088, 8.96, -1.044], [-4.176, 10.334, -1.044], [2.088, 3.055, -1.044], [0.0, 4.429, -1.044], [-2.088, 3.055, -1.044], [-4.176, 5.803, 1.044], [-2.088, 7.381, 1.044], [-4.176, 11.708, 1.044], [-6.264, 7.381, 1.044], [0.0, 5.803, 1.044], [2.088, 7.381, 1.044], [-4.176, 4.429, 3.132], [-2.088, 8.96, 3.132], [-4.176, 10.334, 3.132], [2.088, 3.055, 3.132], [0.0, 4.429, 3.132], [-2.088, 3.055, 3.132], [-4.176, 5.803, 5.22], [-2.088, 7.381, 5.22], [-4.176, 11.708, 5.22], [-6.264, 7.381, 5.22], [0.0, 5.803, 5.22], [2.088, 7.381, 5.22], [-4.195, 4.408, 7.296], [0.005, 4.428, 7.303], [-4.17, 10.324, 7.3], [-2.084, 3.061, 7.294], [-2.1, 8.943, 7.308], [-6.264, 8.947, 7.336], [-4.136, 11.727, 9.346], [-4.241, 5.793, 9.354], [0.01, 5.83, 9.357], [2.114, 7.372, 9.372], [-2.135, 7.321, 9.377], [-6.261, 7.43, 9.505], [-2.056, 3.164, 11.348], [-4.223, 4.333, 11.381], [0.03, 4.494, 11.449], [-2.124, 8.864, 11.466], [-4.181, 10.382, 11.473], [-6.278, 8.986, 11.658], [-4.065, 11.855, 13.536], [-2.515, 7.023, 13.548], [-2.1, 1.826, 13.594], [0.063, 5.585, 13.688], [-3.014, 9.637, 13.757], [-4.728, 4.446, 13.805], [-6.356, 8.035, 14.176], [-6.3, 5.518, 15.382], [-0.958, 3.724, 15.481], [-4.132, 8.123, 15.516], [-3.355, 3.219, 15.526], [-1.648, 8.701, 15.55], [1.419, 4.186, 15.566], [-0.4, 1.303, 15.585], [-3.714, 5.692, 15.597], [-4.469, 10.589, 15.609], [-1.256, 6.188, 15.66], [1.182, 6.624, 15.699], [-4.803, 4.256, 17.341], [-5.156, 6.699, 17.392], [-3.036, 9.65, 17.397], [-1.949, 2.248, 17.409], [-5.463, 9.138, 17.422], [-2.326, 4.698, 17.404], [-2.707, 7.196, 17.411], [-0.25, 7.708, 17.417], [0.467, 2.736, 17.434], [2.564, 5.676, 17.444], [0.11, 5.19, 17.435], [-7.553, 6.184, 17.465], [-3.376, 3.246, 19.221], [-1.29, 6.194, 19.234], [-3.725, 5.696, 19.226], [-6.153, 5.204, 19.245], [-1.638, 8.661, 19.236], [-4.079, 8.161, 19.248], [-6.511, 7.669, 19.264], [-0.6, 1.271, 19.272], [-4.417, 10.616, 19.281], [1.497, 4.221, 19.26], [-0.941, 3.732, 19.256], [1.146, 6.688, 19.246], [-4.753, 4.214, 21.065], [-2.668, 7.168, 21.062], [-5.112, 6.679, 21.07], [-7.559, 6.194, 21.086], [-3.02, 9.631, 21.082], [-5.474, 9.152, 21.092], [0.437, 2.755, 21.098], [-1.993, 2.259, 21.094], [2.523, 5.709, 21.102], [0.102, 5.21, 21.089], [-2.327, 4.712, 21.08], [-0.234, 7.663, 21.074], [-6.152, 5.203, 22.885], [-4.061, 8.153, 22.868], [-6.52, 7.674, 22.897], [-0.604, 1.271, 22.941], [-4.424, 10.63, 22.913], [1.474, 4.237, 22.941], [-0.953, 3.734, 22.946], [-3.372, 3.232, 22.935], [1.139, 6.694, 22.965], [-1.273, 6.188, 22.926], [-3.711, 5.688, 22.895], [-1.609, 8.639, 22.898]]}, "structure_relaxed_in_r2scan": {"lattice_angstrom": [[4.176, 5.905, 0.0], [-8.351, 5.905, 0.0], [4.505, -2.523, 40.1]], "species": ["Cu", "Cu", "Cu", "Cu", "Cu", "Cu", "Cu", "Cu", "Cu", "Cu", "Cu", "Cu", "Cu", "Cu", "Cu", "Cu", "Cu", "Cu", "Cu", "Cu", "Cu", "Cu", "Sb", "Ga", "Ga", "Sb", "Ga", "Ga", "Sb", "Ga", "As", "As", "As", "Ga", "Ga", "Ga", "Ga", "Ga", "Sb", "Sb", "Sb", "As", "Ga", "As", "Ga", "As", "Ga", "Ga", "Sb", "Ga", "Sb", "Ga", "Sb", "As", "Ga", "As", "Ga", "As", "Ga", "Ga", "Sb", "Ga", "Sb", "Ga", "Sb", "As", "Ga", "As", "Ga", "As", "Ga", "Ga", "Sb", "Ga", "Sb", "Ga", "Sb", "As", "As", "As", "Ga", "Ga", "Ga", "Ga", "Ga", "Ga", "Sb", "Sb", "Sb", "Ga", "As", "As", "Ga", "As", "Ga", "Ga", "Sb", "Sb", "Ga", "Cu", "Ga", "Sb", "Cu", "Cu", "Cu", "Cu", "Cu", "Cu", "Cu", "Cu", "Cu", "Cu", "Cu", "Cu", "Cu", "Cu", "Cu", "Cu", "Cu", "Cu", "Cu", "Cu", "Cu", "Cu", "Cu", "Cu", "Cu", "Cu", "Cu", "Cu", "Cu", "Cu", "Cu", "Cu", "Cu", "Cu", "Cu", "Cu", "Cu", "Cu", "Cu", "Cu", "Cu", "Cu", "Cu", "Cu", "Cu", "Cu", "Cu", "Cu", "Cu", "Cu", "Cu", "Cu", "Cu", "Cu", "Cu", "Cu", "Cu", "Cu", "Cu"], "cartesian_positions_angstrom": [[-1.228, 3.321, -15.451], [0.841, 6.252, -15.427], [-1.603, 5.781, -15.377], [1.19, 3.813, -15.392], [0.499, 8.715, -15.362], [3.23, 6.773, -15.375], [-4.075, 5.273, -15.309], [-6.851, 7.281, -15.314], [-2.314, 10.683, -15.303], [-1.939, 8.213, -15.265], [-4.412, 7.776, -15.282], [-4.782, 10.239, -15.268], [-0.154, 4.79, -13.62], [-3.0, 6.603, -13.533], [-3.738, 11.706, -13.544], [-5.484, 6.313, -13.479], [-0.293, 7.254, -13.499], [-0.016, 2.328, -13.516], [-3.366, 9.196, -13.422], [-5.906, 8.926, -13.422], [-0.942, 9.717, -13.395], [2.105, 5.68, -13.322], [-2.463, 3.672, -13.154], [-4.715, 10.437, -11.736], [-4.176, 5.614, -11.572], [-1.92, 7.815, -11.579], [-1.451, 1.492, -11.571], [0.395, 5.9, -11.482], [-6.836, 7.398, -11.501], [-1.979, 2.986, -9.61], [0.027, 4.536, -9.397], [-4.08, 4.45, -9.37], [-4.249, 10.257, -9.311], [-6.355, 8.931, -9.315], [-2.06, 9.081, -9.304], [-4.134, 5.81, -7.295], [-4.247, 11.726, -7.275], [0.035, 5.838, -7.281], [2.088, 7.46, -7.363], [-2.06, 7.398, -7.304], [-6.284, 7.315, -7.28], [-4.176, 4.429, -5.22], [-2.088, 8.96, -5.22], [-4.176, 10.334, -5.22], [2.088, 3.055, -5.22], [0.0, 4.429, -5.22], [-2.088, 3.055, -5.22], [-4.176, 5.803, -3.132], [-2.088, 7.381, -3.132], [-4.176, 11.708, -3.132], [-6.264, 7.381, -3.132], [0.0, 5.803, -3.132], [2.088, 7.381, -3.132], [-4.176, 4.429, -1.044], [-2.088, 8.96, -1.044], [-4.176, 10.334, -1.044], [2.088, 3.055, -1.044], [0.0, 4.429, -1.044], [-2.088, 3.055, -1.044], [-4.176, 5.803, 1.044], [-2.088, 7.381, 1.044], [-4.176, 11.708, 1.044], [-6.264, 7.381, 1.044], [0.0, 5.803, 1.044], [2.088, 7.381, 1.044], [-4.176, 4.429, 3.132], [-2.088, 8.96, 3.132], [-4.176, 10.334, 3.132], [2.088, 3.055, 3.132], [0.0, 4.429, 3.132], [-2.088, 3.055, 3.132], [-4.176, 5.803, 5.22], [-2.088, 7.381, 5.22], [-4.176, 11.708, 5.22], [-6.264, 7.381, 5.22], [0.0, 5.803, 5.22], [2.088, 7.381, 5.22], [-4.195, 4.412, 7.288], [0.004, 4.435, 7.299], [-4.169, 10.323, 7.288], [-2.086, 3.062, 7.299], [-2.1, 8.94, 7.313], [-6.267, 8.948, 7.341], [-4.132, 11.73, 9.328], [-4.244, 5.779, 9.355], [0.012, 5.83, 9.362], [2.117, 7.374, 9.371], [-2.14, 7.318, 9.377], [-6.258, 7.429, 9.497], [-2.056, 3.158, 11.346], [-4.23, 4.316, 11.366], [0.029, 4.49, 11.44], [-2.147, 8.88, 11.452], [-4.193, 10.392, 11.454], [-6.282, 8.976, 11.665], [-4.089, 11.836, 13.535], [-2.533, 6.991, 13.527], [-2.116, 1.799, 13.592], [0.066, 5.539, 13.713], [-2.991, 9.628, 13.758], [-4.698, 4.45, 13.808], [-6.366, 8.017, 14.194], [-6.296, 5.487, 15.404], [-0.952, 3.725, 15.469], [-4.125, 8.119, 15.516], [-3.344, 3.212, 15.515], [-1.64, 8.696, 15.548], [1.42, 4.168, 15.58], [-0.402, 1.307, 15.582], [-3.727, 5.686, 15.614], [-4.479, 10.572, 15.61], [-1.271, 6.194, 15.648], [1.178, 6.611, 15.704], [-4.8, 4.255, 17.344], [-5.159, 6.707, 17.396], [-3.029, 9.654, 17.4], [-1.938, 2.248, 17.387], [-5.456, 9.143, 17.431], [-2.326, 4.694, 17.406], [-2.702, 7.202, 17.398], [-0.246, 7.713, 17.415], [0.472, 2.73, 17.435], [2.566, 5.67, 17.44], [0.098, 5.188, 17.427], [-7.557, 6.185, 17.461], [-3.376, 3.247, 19.222], [-1.289, 6.198, 19.227], [-3.722, 5.704, 19.222], [-6.151, 5.215, 19.237], [-1.631, 8.664, 19.238], [-4.075, 8.165, 19.233], [-6.514, 7.672, 19.271], [-0.599, 1.27, 19.265], [-4.417, 10.625, 19.287], [1.493, 4.221, 19.244], [-0.938, 3.731, 19.249], [1.151, 6.696, 19.231], [-4.751, 4.223, 21.058], [-2.662, 7.175, 21.06], [-5.111, 6.693, 21.072], [-7.56, 6.201, 21.094], [-3.02, 9.639, 21.079], [-5.477, 9.168, 21.09], [0.437, 2.759, 21.103], [-1.99, 2.266, 21.086], [2.519, 5.715, 21.102], [0.109, 5.216, 21.082], [-2.322, 4.717, 21.08], [-0.227, 7.667, 21.079], [-6.148, 5.217, 22.878], [-4.064, 8.172, 22.864], [-6.52, 7.694, 22.913], [-0.604, 1.279, 22.946], [-4.43, 10.638, 22.927], [1.472, 4.244, 22.95], [-0.947, 3.743, 22.95], [-3.366, 3.248, 22.931], [1.146, 6.704, 22.97], [-1.265, 6.194, 22.92], [-3.702, 5.702, 22.892], [-1.607, 8.652, 22.896]]}}], "notes_on_the_results": {"notes": ["at electron barriers under 0.19 eV the Fermi level is inside r²SCAN's own conduction band, whose electrons may hold the barrier up", "in 1 of its 4 cells the two crystals have mixed, so the interface isn't abrupt: the barrier there is that of the mixed layer found, and not of the contact's own crystal and face, and the interface energy includes the heat of that reaction, as far as this thin cell and short search let it go"]}, "run_times": ["structure search with the learned potential PET-MAD, 8 runs (96 to 225 atoms): 579 to 1,327 s each on 16 vCPUs (AMD EPYC, Intel Xeon).", "r²SCAN relaxation in our DFT code, 2 runs (210 to 225 atoms): 344 to 806 s each on 60 vCPUs (AMD EPYC).", "r²SCAN single point in our DFT code (210 atoms): 658 s on 60 vCPUs (AMD EPYC).", "r²SCAN relaxation in our DFT code, 2 runs (155 to 161 atoms): 194 to 250 s each on 16 vCPUs (AMD EPYC).", "r²SCAN single point in our DFT code, 3 runs (155 to 225 atoms): 237 to 499 s each on 60 vCPUs (AMD EPYC, Intel Xeon)."]}